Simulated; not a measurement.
{"formula": "CuGaO2", "space_group": "R-3m", "property": "refractive index and optical absorption", "method": {"name": "r²SCAN by independent particles, moved to HSE06's gap, without excitons, local fields, phonons or spin–orbit coupling", "program": "dft", "known_error": "In our tests on 54 crystals with direct gaps over 1.2 eV, it missed the refractive index measured below the gap by 3% on average, while Abbe numbers were about a quarter too high, and absorption near the edge was often only half the measured."}, "notes": ["The onsets share the error of HSE06's gap. In our tests on 80 compounds of Cu or Ag, HSE06 missed the measured gap by 0.35 eV on average, and was usually too narrow.", "The remaining notes are on the crystal's structure and ground state.", "r²SCAN puts Cu's and Ag's filled d levels too high, so such a compound's gap is typically 0.8 to 1.5 eV too narrow, and can close."], "caution": "Some of these results are doubtful; see the notes after them.", "structure": {"cell": {"a": 2.966, "c": 17.148}, "sites": [["Cu", "3a", 0, 0, 0], ["Ga", "3b", 0, 0, 0.5], ["O", "6c", 0, 0, 0.1079]], "relaxed_in": "r²SCAN", "starting_structure": "a calculated one from the Materials Project"}, "values": {"refractive_index_at_long_wavelengths": 2.13, "electronic_permittivity": 4.55, "refractive_index_at_589_nm": 2.21, "refractive_index_at_589_nm_by_polarisation": {"across c": 2.29, "along c": 2.02}, "birefringence_at_long_wavelengths": 0.223, "birefringence_at_589_nm": 0.274, "abbe_number": null, "onset_of_direct_absorption_at_1_per_μm_eV": 4.45, "onset_above_band_gap_eV": 2.0, "onset_of_direct_absorption_at_10_per_μm_eV": 4.5, "direct_absorption_at_589_nm_per_μm": 0, "efficiency_of_an_ideal_solar_cell_0.5_μm_thick_by_direct_absorption_percent": 0.0}, "ground_state": {"method": "r²SCAN", "program": "dft", "energy_above_hull_meV_per_atom": 0, "magnetic_order": "none"}, "notes_on_the_results": {"notes": ["Every transition is moved up by 1.63 eV, which makes the least direct gap 3.83 eV, as in HSE06. The band gap in HSE06 is 2.45 eV, and without phonons nothing is absorbed between the two.", "The transition across r²SCAN's least direct gap, at Γ, is forbidden or nearly so: its Kane energy 2|p|²/m is under 0.01 eV. The first transition at that point whose mean Kane energy is 1 eV or more lies 2.29 eV higher.", "Direct absorption that is under 1 per μm, but can still matter in a thick piece, begins at the least direct gap of 3.83 eV.", "The polarisations' onsets lie close together: their spread, from where one reaches 1 per μm to where all do, is 0.05 eV.", "Up to 11 eV, the mean ε₂, smoothed, has peaks of 8.3 at 5.9 eV and 3.5 at 8.4 eV.", "The mean index rises by 0.0577 from 656 to 486 nm, for an Abbe number of 20.9, which doesn't count, since the crystal absorbs at or near those wavelengths.", "Sunlight (AM1.5G) offers 6.8 mA/cm² above the band gap of 2.45 eV, of which a film 500 nm thick on a mirror, with no reflection at its front, absorbs 0.0. With only the radiative loss of a perfect absorber with that gap, a film's efficiency would be 0.0%. That counts only direct absorption. With so indirect a gap a real film also absorbs with a phonon's help, as silicon does, and could be far more efficient."]}, "run_times": {"this_property": ["HSE06 single point with band energies (4 atoms, 432 k-points, bands at 2 k-points): 17 s on 16 vCPUs (AMD EPYC).", "r²SCAN single point with independent-particle optics, 2 runs (4 atoms, 400 k-points): 3 s (1 k-point for the optics, 7 empty bands) and 12 s (12 empty bands) on 4 vCPUs (AMD EPYC).", "Together these used 5.5 vCPU-minutes."]}}